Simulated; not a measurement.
{"formula": "Rb2Tm2NpSe6", "space_group": "C2/m", "property": "relaxed structure and formation energy", "method": {"name": "r²SCAN+rVV10", "program": "our DFT code", "known_error": "On compounds of Pa to Cm in our tests, with or without rVV10, it missed over 50 measured formation enthalpies by 0.07 to 0.08 eV per atom and 147 volumes by 2.2% on average."}, "notes": ["A learned potential took the relaxation's first steps, and DFT finished it. No distortion of lower symmetry was looked for, except any that an order of spins or orbitals brings, so the crystal may be unstable against one.", "The hull is built from a list of measured and predicted phases of these elements, in the same method. Most of those were relaxed by a learned potential and then loosely by DFT, which in a few left the potential's cell as it was.", "A label such as Se1 counts that element's sites, in the structure's order.", "Our list of phases has no other structure of this formula, so none was compared.", "Tm is calculated as trivalent, with its 4f electrons held in the core, so their moment and levels are left out. Its PAW file is pslibrary's, regenerated with an added f projector that was set by agreement with VASP.", "Holding 4f in the core leaves false steps in formation energy from one lanthanide to the next. The energy above the hull mostly cancels these steps. A frozen 4f shell overstates the lanthanides' contraction. In our r²SCAN tests against measured cells, insulators' volumes were typically 2% too large with Pr or Nd and 1 to 2% too small with Dy to Tm, against 0.5% too large with Y, La or Lu. Tm's empty 4f level may really lie below the conduction band, and narrow the gap.", "A partly filled 5f shell has several states in r²SCAN, and a calculation can end in one that is up to 0.1 eV per atom above the lowest, with another gap and another ranking of the magnetic orders.", "The moments on neptunium are the spins alone, without the orbital moment, which opposes the spin and is usually as large or larger. The real moments on neptunium, and their order, may be quite different, or they may vanish.", "Neptunium has no stable isotope, so this crystal is radioactive.", "r²SCAN+rVV10 can choose the wrong magnetic order, or give one to a crystal that really has none."], "structure": {"cell": {"a": 7.09, "b": 12.297, "c": 8.397, "beta": 106.48}, "sites": [["Rb", "4g", 0, 0.1674, 0], ["Tm", "4h", 0, 0.3333, 0.5], ["Np", "2c", 0, 0, 0.5], ["Se", "4i", 0.2698, 0, 0.3076], ["Se", "8j", 0.2316, 0.1666, 0.6925]], "relaxed_in": "r²SCAN+rVV10", "before_relaxation": {"source": "a calculated one from the Alexandria database", "space_group": "C2/m", "cell": {"a": 7.171, "b": 12.426, "c": 8.551, "beta": 106.46}, "sites": [["Rb", "4g", 0, 0.1677, 0], ["Tm", "4h", 0, 0.3332, 0.5], ["Np", "2c", 0, 0, 0.5], ["Se", "4i", 0.2684, 0, 0.3104], ["Se", "8j", 0.2301, 0.1662, 0.69]]}}, "values": {"formation_energy_eV_per_atom": -1.916, "energy_above_hull_meV_per_atom": 8, "band_gap_eV": 1.47, "gap_is_direct": true, "least_direct_gap_eV": 1.47, "density_g_per_cm3": 5.77, "volume_Å3_per_atom": 31.91, "magnetic_order_without_4f_moments": "antiferromagnetic", "kind_of_order_is_decided_in_this_method": true, "net_moment_without_4f_moments_μB_per_formula_unit": 0.0, "dimensions_of_bonding": 3, "is_polar": false, "nearest_neighbours_Å": {"Tm–Se": 2.82, "Np–Se": 2.83, "Rb–Se": 3.42}, "neighbours": {"Rb": "6 Se (2 at 3.42 and 4 at 3.43 Å)", "Tm": "6 Se (2 at 2.82 and 4 at 2.83 Å) [TmSe₆ octahedron]", "Np": "6 Se at 2.83 Å [NpSe₆ octahedron]", "Se1": "2 Tm at 2.83 Å, 1 Np at 2.83 Å and 2 Rb at 3.43 Å", "Se2": "2 Tm at 2.82 and 2.83 Å, 1 Np at 2.83 Å and 2 Rb at 3.42 and 3.43 Å"}, "lowest_mixture_of_other_formulas": [{"formula": "RbTmSe2", "space_group": "R-3m", "share_of_atoms": 0.727, "formation_energy_eV_per_atom": -2.028, "structure_is_by_analogy": true}, {"formula": "NpSe2", "space_group": "Pbcm", "share_of_atoms": 0.273, "formation_energy_eV_per_atom": -1.643, "structure_is_by_analogy": true}], "energy_above_that_mixture_meV_per_atom": 8}, "notes_on_the_results": {"notes": ["Through its 6 Se, Tm shares edges with 3 Tm and 3 Np. Through its 6 Se, Np shares edges with 6 Tm. That count leaves out Rb.", "The formation energy is relative to bcc Rb, hcp Tm (taken without spin, though weak 5d moments would lower that metal by about 25 meV per atom in r²SCAN with 4f frozen), α-Np and trigonal Se.", "Its gap is called direct or indirect in the zone of the magnetic cell, which is twice as large as the crystal's primitive cell and folds its bands. r²SCAN puts the filled 5f levels of neptunium too high and the empty ones too low, so the real gap may be much wider than r²SCAN's.", "A further run with spin–orbit coupling gave no result, since in it the electrons did not reach self-consistency."]}, "run_times": {"relaxation_and_ground_state": ["The learned potential PET-OMat, first guess at the structure, which DFT may not use (11 atoms): 9 s on 4 vCPUs (AMD EPYC).", "Our DFT code, r²SCAN+rVV10 single point, 6 runs (11 atoms, spin-polarised): from 68 s (30 k-points, light settings) to 2.3 min (24 k-points) on 4 vCPUs (Intel Xeon), summing to 8.8 min.", "Our DFT code, r²SCAN+rVV10 single point, 8 runs (spin-polarised): from 16 s (22 atoms, 20 k-points, light settings) to 3.1 min (22 atoms, 60 k-points) on 16 vCPUs, summing to 12 min.", "Our DFT code, r²SCAN+rVV10 relaxation (11 atoms, 24 k-points, spin-polarised, 6 steps): 82 s on 16 vCPUs (AMD EPYC).", "Our DFT code, r²SCAN+rVV10 single point with band energies, 2 runs (22 atoms, 60 k-points, spin-polarised): 3.3 min (bands at 38 k-points) and 12 min (bands at 70 k-points) on 16 vCPUs (Intel Xeon)."]}}